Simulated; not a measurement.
{"what": "The passage of one Pt atom through monolayer h-BN with a four-atom hole (one N and its three neighbours).", "series": ["Metals through monolayer h-BN with a four-atom hole (one N and its three neighbours) (the metal changes)", "Pt through openings in monolayer h-BN (the opening changes)"], "method": "Plane-wave PAW DFT in our DFT code, with a smooth cutoff about 570 eV, Gaussian smearing of 0.01 eV, a dipole correction and a search for lower electronic states at each minimum and top. Structures, and every value that names no other method, are from r²SCAN+rVV10 on Γ alone, at its own lattice constant. The values of HSE06+rVV10, rev-vdW-DF2, RPBE are single points at those structures, and not their own minima or saddles. HSE06's rVV10 has our DFT code's own fitted damping. RPBE has no dispersion. The periodic cell is neutral, with one guest, and the sheet free-standing, with no substrate, metal film or field. Energies are static, with no zero-point or thermal terms, and with collinear spin and no spin–orbit coupling.", "search": "The learned potential PET-MAD-S 1.6 proposed the structures: it dropped the atom on up to ten spots of each face (or of one, where they're alike) and put it at 16 random places in the sheet, all within 3.1 Å of the defect's middle, and relaxed 1 way through, of which 1 had its minima relaxed in DFT. The minima and tops given here were then relaxed in r²SCAN+rVV10, with every atom free and the cell fixed, the tops by a climbing elastic band. The atom was also dropped into the widest channel, and straight over the potential's best landing, in r²SCAN+rVV10 itself. The path is the lowest over all those hops, which may be joined through copies by symmetry. Hops that looked far lower than the highest weren't climbed. No path was tried on which the atom stays behind in place of one of the sheet's, so a lower route may exist.", "lab_check": "The barriers are unchecked, as we found no measured one for a metal's passage through a known opening. Against related measurements, mostly on supported sheets or bulk crystals, r²SCAN+rVV10 missed two of our marks. Taking a top under the free atom's energy plus 0.3 eV as passable, it gave 4 of 5 reported outcomes (3 of them inferred with DFT's help), but not the only one that was blocked, Au at bilayer silica. For K on graphene it gave a binding 46% (0.46 eV) stronger, and a height just over 7% lower, than those on graphite, against marks of 25% and 7%. It met our marks on 6 bond lengths in graphene's holes (1.2% off on average; 4 are EXAFS fits of N-doped carbon powders) and on adatoms' sites and magnetism (5 of 6 right, but not Co's site).", "known_errors": "The search can miss a lower path or minimum. A second one, with other random starts and twice the effort, moved 5 of 58 random cases' barriers by over 0.1 eV: one down by 0.4 eV (53%), and four up by 8 to 14%. Another learned potential led DFT to a barrier over 0.1 eV lower in 2 of 27 (by 4 to 5%), and to such a deeper minimum in 1 of 28 (by 7% of its binding). Cells about twice as large moved 10 barriers by 0.05 eV on average (1.5% of their mean, but 45% of the smallest), and their binding energies by up to 7%, though the cases that depend most on the k-mesh weren't among them. In 4 cases VASP, on the same structures, differed by up to 0.02 eV in the barrier (at most 8%) and up to 0.13 eV in the binding energy (29% of that one).", "definitions": "A minimum counts if the guest has pulled none of the sheet's atoms from its place and lies within 3.9 Å of the defect's axis, or else only where no other was found. A landing is the lowest such one that an atom dropped from that side relaxed into, which can lie within the sheet, or at which the proposed paths stopped at over 0.5 Å from the middle on that side, if the way from there has the same top. A barrier is the path's top over that landing, so it leaves out the energy to get away again afterwards. The binding energy is the free atom's and the empty sheet's, less that of the deepest minimum that counts, which needn't lie on the path. A height is over the sheet's middle plane, as that lies about the atom. The solid metal is fcc Pt.", "empty_sheet": {"cell": "B33N35", "unstrained_lattice_constant_A": 2.499, "faces_are_alike": true, "widest_straight_channel_radius_to_the_nuclei_A": 2.3, "buckling_A": 0.0, "cell_moment_muB": {"r²SCAN+rVV10": 0.0, "HSE06+rVV10": 0.0, "rev-vdW-DF2": 0.0, "RPBE": 0.0}, "highest_filled_and_lowest_empty_level_from_the_upper_vacuum_eV": {"r²SCAN+rVV10": [-5.93, -3.62], "HSE06+rVV10": [-6.51, -3.04]}, "about": "This is the lowest form that was found from starts near the plain cut. One whose atoms have hopped to other sites could be lower.", "largest_move_as_the_opening_relaxed_A": 0.48}, "free_atom_moment_muB": {"r²SCAN+rVV10": 2.0, "HSE06+rVV10": 2.0, "rev-vdW-DF2": 2.0, "RPBE": 2.0}, "outcome": "From above the atom relaxes as far as it does from below, so no barrier was found on the way in. What holds it back is the depth of its minimum. In r²SCAN+rVV10 the opening holds the atom 6.1 eV more tightly than the perfect sheet does, so getting away costs more than passing.", "energies": {"barrier_from_above_eV": {"r²SCAN+rVV10": 0.0}, "binding_energy_eV": {"r²SCAN+rVV10": 7.81, "HSE06+rVV10": 7.23, "rev-vdW-DF2": 6.61, "RPBE": 5.32}, "deepest_minimum_over_the_solid_metal_eV": {"r²SCAN+rVV10": -1.7}, "deepest_minimum_over_an_adatom_on_the_perfect_sheet_eV": {"r²SCAN+rVV10": -6.1, "HSE06+rVV10": -5.68, "rev-vdW-DF2": -4.82, "RPBE": -4.29}}, "agreement": {"binding_energy": "The 4 functionals span 2.49 eV (32% of r²SCAN+rVV10's value), and agree on the sign."}, "landing_from_above": {"height_A": 0.0, "nearest_neighbours_A": {"N": [1.9, 1.9]}, "guest_hirshfeld_moment_muB": 0.01, "guest_bader_charge_e": 0.88, "largest_move_of_a_sheet_atom_A": 0.55, "cell_moment_muB": {"r²SCAN+rVV10": 0.0, "HSE06+rVV10": 0.0, "rev-vdW-DF2": 0.0, "RPBE": 0.0}, "highest_filled_and_lowest_empty_level_from_the_upper_vacuum_eV": {"r²SCAN+rVV10": [-6.0, -5.45], "HSE06+rVV10": [-6.53, -5.28]}}, "structures": {"about": "Cartesian positions in Å, from r²SCAN+rVV10, of the guest and of 24 of the sheet's atoms about its way.", "cell": [[14.996, 0.0, 0.0], [-7.498, 12.987, 0.0], [0.0, 0.0, 14.0]], "empty": ["B -2.51 2.80 0.00", "N -1.40 1.83 0.00", "N -2.48 4.26 0.00", "B 1.17 -3.57 0.00", "N 0.89 -2.13 0.00", "N 2.29 0.29 0.00", "B 0.00 2.41 0.00", "N 1.40 1.83 0.00", "N 0.00 4.07 0.00", "B 2.09 -1.20 0.00", "N 3.52 -2.03 0.00", "B 3.68 0.77 0.00", "B 2.51 2.80 0.00", "N 3.78 2.18 0.00", "N -4.93 0.02 0.00", "B -4.88 -1.41 0.00", "N -3.52 -2.03 0.00", "B -3.68 0.77 0.00", "N -2.29 0.29 0.00", "N -3.78 2.18 0.00", "B -1.17 -3.57 0.00", "N 0.00 -4.37 0.00", "B -2.09 -1.20 0.00", "N -0.89 -2.12 0.00"], "landing_from_above": ["Pt -0.70 0.40 0.00", "B -2.49 2.88 -0.01", "N -1.20 2.23 -0.01", "N -2.49 4.32 -0.03", "B 1.24 -3.61 -0.15", "N 1.34 -2.22 -0.31", "N 2.59 -0.05 0.27", "B 0.05 2.95 -0.02", "N 1.20 2.13 -0.02", "N 0.01 4.38 -0.03", "B 2.46 -1.42 -0.02", "N 3.75 -2.16 -0.01", "B 3.74 0.73 0.13", "B 2.46 2.84 0.01", "N 3.74 2.17 0.06", "N -4.99 -0.01 0.03", "B -5.01 -1.46 0.04", "N -3.79 -2.20 0.03", "B -3.75 0.72 0.02", "N -2.54 -0.08 0.02", "N -3.73 2.16 0.01", "B -1.23 -3.55 -0.02", "N -0.01 -4.32 -0.07", "B -2.53 -1.51 0.02", "N -1.24 -2.10 0.01"]}, "run_times": ["relaxation with r²SCAN+rVV10 in our DFT code (2 atoms): 4 s on 8 vCPUs (AMD EPYC).", "starting structures, relaxed by the learned potential PET-MAD-S 1.6 (68 atoms): 63 s on 4 vCPUs (AMD EPYC).", "r²SCAN+rVV10 relaxations in our DFT code, with searches for lower electronic states, 25 runs (68 to 69 atoms): 26 to 670 s each on 16 vCPUs (AMD EPYC, Intel Xeon).", "a search for resting places and paths, by the learned potential PET-MAD-S 1.6 (69 atoms): 387 s on 8 vCPUs (AMD EPYC).", "single points in our DFT code, with searches for lower electronic states, by r²SCAN+rVV10, rev-vdW-DF2, RPBE, 3 runs (1 to 69 atoms): 74 to 713 s each on 16 vCPUs (AMD EPYC, Intel Xeon).", "HSE06+rVV10 single point in our DFT code, started from r²SCAN+rVV10's, with searches for lower electronic states, 3 runs (1 to 69 atoms): 28 to 45 s each on one H200.", "r²SCAN+rVV10 relaxation of the solid metal in our DFT code (1 atoms): 10 s on 8 vCPUs (AMD EPYC)."]}